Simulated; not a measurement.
{"formula": "ZrTi3Sb2P2", "space_group": "P3m1", "property": "electric field gradients and quadrupole couplings", "method": {"name": "r²SCAN", "program": "dft", "known_error": "In our tests on 74 crystals, 83 quadrupole couplings of various elements lay typically 10% from the measured ones, and within 25% four times in five, though small ones can be far off."}, "notes": ["The gradients are for atoms at rest. Vzz is the tensor's principal value of largest size. A coupling is the size of eQVzz/h, for the isotope's tabulated quadrupole moment Q (Stone, IAEA, INDC(NDS)-0833, 2021). A site's number counts its element's sites in the structure's order.", "Spin–orbit coupling is left out, which can move the gradients at and beside Sb. In our tests it moved some heavy elements' by next to nothing, and Bi's in Bi₂Se₃ by over half."], "structure": {"cell": {"a": 3.693, "c": 12.753}, "sites": [["Zr", "1a", 0, 0, 0], ["Ti", "1a", 0, 0, 0.3041], ["Ti", "1b", "1/3", "2/3", 0.4995], ["Ti", "1b", "1/3", "2/3", 0.7904], ["Sb", "1a", 0, 0, 0.6449], ["Sb", "1b", "1/3", "2/3", 0.1601], ["P", "1c", "2/3", "1/3", 0.4019], ["P", "1c", "2/3", "1/3", 0.8859]], "relaxed_in": "r²SCAN", "starting_structure": "a calculated one from the Open Quantum Materials Database"}, "values": {"sites": {"Zr": {"Vzz_1e21_V_per_m2": -0.77, "asymmetry": 0.0, "isotope": "91Zr", "quadrupole_coupling_size_MHz": 3.26, "highest_NQR_line_MHz": 0.979}, "Ti1": {"Vzz_1e21_V_per_m2": -0.97, "asymmetry": 0.0, "isotope": "49Ti", "quadrupole_coupling_size_MHz": 5.8, "highest_NQR_line_MHz": 1.24}, "Ti2": {"Vzz_1e21_V_per_m2": -0.95, "asymmetry": 0.0, "isotope": "49Ti", "quadrupole_coupling_size_MHz": 5.69, "highest_NQR_line_MHz": 1.22}, "Ti3": {"Vzz_1e21_V_per_m2": -1.07, "asymmetry": 0.0, "isotope": "49Ti", "quadrupole_coupling_size_MHz": 6.4, "highest_NQR_line_MHz": 1.37}, "Sb1": {"Vzz_1e21_V_per_m2": -8.2, "asymmetry": 0.0, "Vzz_axis": "along c", "isotope": "121Sb", "quadrupole_coupling_size_MHz": 108, "highest_NQR_line_MHz": 32.3}, "Sb2": {"Vzz_1e21_V_per_m2": -7.38, "asymmetry": 0.0, "Vzz_axis": "along c", "isotope": "121Sb", "quadrupole_coupling_size_MHz": 96.9, "highest_NQR_line_MHz": 29.1}, "P1": {"Vzz_1e21_V_per_m2": 0.77, "asymmetry": 0.0}, "P2": {"Vzz_1e21_V_per_m2": 0.75, "asymmetry": 0.0}}}, "ground_state": {"method": "r²SCAN", "program": "dft", "energy_above_hull_meV_per_atom": 9, "magnetic_order": "none"}, "notes_on_the_results": {"notes": ["By Löwdin's projections, Sb1's p orbital along the axis of Vzz holds 1.31 electrons, and the two across it 1.22 each on average; Sb2's p orbital along the axis of Vzz holds 1.30 electrons, and the two across it 1.21 each on average. These counts move charge from anions to cations, so they compare only between sites with like neighbours, and to about 0.03 electron. In our tests an imbalance of under 0.2 electron followed the gradient poorly.", "At Zr, Ti1, Ti2, Ti3, P1 and P2, a coarser mesh of k-points may change the gradient by up to a quarter, or by 0.04 × 10²¹ V/m² where it is small."]}, "run_times": {"this_property": ["r²SCAN single point with electric field gradients, 2 runs (8 atoms): 14 s (1,445 k-points) and 24 s (3,388 k-points) on 16 vCPUs (AMD EPYC).", "r²SCAN single point (8 atoms, 676 k-points): 34 s on 4 vCPUs (AMD EPYC).", "Together these used 12 vCPU-minutes."]}}